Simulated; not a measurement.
{"formula": "Sr3Ni2Sb4", "space_group": "C2/m", "property": "optical response and colour of a metal", "method": {"name": "r²SCAN+rVV10", "program": "dft", "known_error": "In our tests on 21 metals, its reflectance near 633 nm missed the measured one by 4 percentage points in the median, but by 19 to 28 in copper, TiN and AuAl₂, and in an earlier test by 38 in VN."}, "notes": ["The spectrum is that of independent particles, without local fields or spin–orbit coupling. The free electrons' damping isn't calculated, but taken as 0.1 eV. The transitions between bands are smeared by 0.1 eV, and their lifetimes, which would smooth peaks and dips, are left out.", "A reflectance is a flat surface's at normal incidence, and the colour is that of its mirror reflection in daylight. They and ε are means over polarisations. The film is free-standing and has that mean ε, and the sunlight is AM1.5G. The sphere is far smaller than the wavelength, and a value for a range is a mean over photon energy."], "values": {"unscreened_plasma_energy_of_free_electrons_eV": null, "polarisation_of_plasmon_and_onset": "none, as they are those of the mean ε", "lowest_plasmon_eV": null, "interband_onset_eV": null, "reflectance_percent": {"450 nm": 38, "550 nm": 43, "633 nm": 45, "650 nm": 45}, "permittivity_at_633_nm": {"ε1": 1.7, "ε2": 14}, "interband_ε2": {"0.5 eV": 15, "0.75 eV": 13, "1 eV": 19, "1.25 eV": 23, "1.5 eV": 24, "2 eV": 14, "3 eV": 8.9, "5 eV": 6.8}, "colour_CIELAB": {"L*": 72, "a*": 0, "b*": 5, "C*": 5}, "sunlight_absorbed_by_an_opaque_piece_percent": 55, "daylight_through_a_10_nm_film_percent": 35, "width_of_hyperbolic_range_eV": 0.0, "absorption_of_a_small_sphere_in_water_um2_per_um3": {"400 to 700 nm": 16, "700 to 1350 nm": 4.7}, "mean_interband_ε2_from_800_to_2500_nm": 19}, "structure": {"cell": {"a": 12.176, "b": 4.536, "c": 8.961, "beta": 97.9}, "sites": [["Sr", "2a", 0, 0, 0], ["Sr", "4i", 0.348, 0, 0.3447], ["Ni", "4i", 0.4024, 0, 0.7197], ["Sb", "4i", 0.073, 0, 0.3752], ["Sb", "4i", 0.2801, 0, 0.9096]], "relaxed_in": "r²SCAN+rVV10", "starting_structure": "a calculated one from the Alexandria database"}, "ground_state": {"method": "r²SCAN+rVV10", "program": "dft", "energy_above_hull_meV_per_atom": 90, "magnetic_order": "none"}, "notes_on_the_results": {"notes": ["In this method it is a semimetal, whose few free carriers depend on how the Fermi level is smeared. Their plasma energy comes out about 1.4 eV (1.7 along b, 1.6 at 37° from a and 0.9 at 45° from c), which is too rough to count as a value, and the plasmon gets none either.", "Up to 8 eV, the mean ε₂ of the transitions between bands has a local peak of 24 at 1.4 eV. It is already over 1 at 0.3 eV, the lowest energy that is looked at, so no onset is given.", "At 633 nm, by axis, ε is −3.0 + 20i at 22° from c, 0.25 + 16i along b and 7.8 + 6.0i at 30° from a. Depending on the polarisation, the reflectance runs from 28 to 57%, a contrast of 29 points.", "The absorption of a small sphere of it in water has no strong, clear peak between 0.5 and 5 eV, but rises to 64 μm² per μm³ by 5 eV. The sphere's plasmon needs ε₁ near −3.5 and a small ε₂.", "From 3.33 eV to 6.28 eV, ε₁ is negative for one polarisation and positive for another, and that is the widest of several such stretches. But to count as hyperbolic it has to be larger in size than ε₂ in both, and no such range is 0.05 eV wide. Within that stretch it comes nearest at 5.24 eV, where ε is −2.5 + 4.9i at 35° from c and 3.1 + 6.2i at 43° from a."]}, "run_times": {"this_property": ["r²SCAN+rVV10 single point with independent-particle optics (9 atoms, 240 k-points, 157 bands, k·p interpolation between the k-points): 36 s on 16 vCPUs (AMD EPYC)."]}}